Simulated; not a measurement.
{"formula": "FePd5Ag2", "space_group": "I4/mmm", "property": "altermagnetism and spin splitting", "method": {"name": "r²SCAN", "program": "dft", "known_error": "Its classing of a given order agreed with a second analysis for all 137 antiferromagnets in our tests, so it is as sure as the calculated order and structure."}, "notes": ["The remaining notes are on the crystal's structure and ground state.", "r²SCAN puts the magnetic metals Cr, Fe and Co too low in energy beside many of their compounds, so one that has been made can seem unstable, most of all where that element is among its competing phases.", "r²SCAN can give a metal moments that are too large, or that the real one lacks, and can choose the wrong order."], "values": {"is_altermagnet": false, "largest_spin_moment_within_a_sphere_μB": 3.6}, "structure": {"cell": {"a": 3.973, "c": 15.431}, "sites": [["Fe", "2a", 0, 0, 0], ["Pd", "2b", 0, 0, 0.5], ["Pd", "8g", 0, 0.5, 0.1178], ["Ag", "4e", 0, 0, 0.2499]], "relaxed_in": "r²SCAN", "starting_structure": "a calculated one from the Alexandria database"}, "ground_state": {"method": "r²SCAN", "program": "dft", "energy_above_hull_meV_per_atom": 13, "magnetic_order": "antiferromagnetic"}, "notes_on_the_results": {"notes": ["In the calculated order, spins are parallel out to 7.95 Å, and opposed in all of the Fe–Fe pairs at 8.21 Å and in none at 8.88 Å. The real crystal's pattern can be another.", "It isn't an altermagnet, since a translation takes one spin's atoms to the other's, which makes the two spins' bands the same at every k-point. None of the orders that were searched is one."]}}